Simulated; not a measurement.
{"formula": "Ca6Pd2AuN", "space_group": "P2_1/c", "property": "Mössbauer parameters", "of": {"nucleus": "197Au"}, "method": {"name": "r²SCAN", "program": "dft", "known_error": "Those of linear gold(I) were 11 to 38% too small, and those of square-planar gold(III) up to 1.9 mm/s off, most of all where the measured one is near zero."}, "notes": ["Spin–orbit coupling is left out, which can move the gradients at and beside Au. In our tests it moved some heavy elements' by next to nothing, and Bi's in Bi₂Se₃ by over half.", "The line was fitted to shifts from −1.47 to +2.45 mm/s, so one outside that range may be further off."], "values": {"sites": {"Au": {"isomer_shift_mm_per_s": null, "quadrupole_splitting_mm_per_s": -0.64, "Vzz_1e21_V_per_m2": -6.01, "asymmetry": 0.15, "Vzz_axis": "at 62° to its shortest bond (to Ca)"}}}, "structure": {"cell": {"a": 6.8, "b": 7.477, "c": 11.633, "beta": 122.38}, "sites": [["Ca", "4e", 0.1434, 0.1569, 0.4398], ["Ca", "4e", 0.2879, 0.7092, 0.4325], ["Ca", "4e", 0.4144, 0.0464, 0.2732], ["Pd", "4e", 0.1984, 0.106, 0.7395], ["Au", "2a", 0, 0, 0], ["N", "2d", 0.5, 0, 0.5]], "relaxed_in": "r²SCAN", "starting_structure": "a calculated one from the Alexandria database"}, "ground_state": {"method": "r²SCAN", "program": "dft", "energy_above_hull_meV_per_atom": 81, "magnetic_order": "none"}, "notes_on_the_results": {"notes": ["The parameters are for atoms at rest. Velocities are for the γ ray of 77.3 keV. The splitting has the sign of eQVzz, for the ground level's tabulated quadrupole moment Q of +547 mb (Stone, IAEA, INDC(NDS)-0833, 2021).", "At Au the isomer shift comes out as +8.06 mm/s.", "At Au, a coarser mesh of k-points changes the quadrupole splitting by 0.05 mm/s.", "By Löwdin's projections in the DFT code, Au's d orbitals hold 9.69 electrons, and dxy + dx²−y² − (dxz + dyz)/2 − dz² is −0.01, with z along the axis of Vzz. These counts move charge from anions to cations, so they compare only between sites with like neighbours, and to about 0.03 electron. A positive imbalance makes Vzz more positive, but uneven p orbitals, which aren't counted, often outweigh it.", "The isomer shift is against a source in Pt, from the density at the nucleus by a straight line that is fitted to the measured shifts of 12 sites. It misses those by nearly a fifth of their range, so the shift isn't given as a value."]}, "run_times": {"this_property": ["r²SCAN single point with electric field gradients (20 atoms, 420 k-points): 69 s on 16 vCPUs (Intel Xeon).", "r²SCAN single point with electric field gradients on a coarser k-mesh as a check (20 atoms, 200 k-points): 4.0 min on 4 vCPUs (Intel Xeon).", "r²SCAN single point (20 atoms, 200 k-points): 50 s on 16 vCPUs (Intel Xeon).", "Together these used 48 vCPU-minutes."]}}